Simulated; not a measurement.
{"formula": "TbNi4As2", "space_group": "P4_2/mnm", "property": "orbital make-up of the electronic states", "method": {"name": "r²SCAN, with Löwdin's projections of the states", "program": "our DFT code", "known_error": "In our tests on 61 crystals, our DFT code and VASP agreed within 0.05 eV on a centre and 1 point on a share nine times in ten, but another choice of orbitals often changes a share by 10 to 60% of itself, and typically moves a centre by 0.1 eV, or by 0.3 for an early metal's d and 0.7 for a metal's p."}, "notes": ["Our DFT code projects the states on free atoms' orbitals, made orthogonal by Löwdin's method, and our own script averages over energy, so counts and shares are approximate.", "A shell's centre is the mean energy of the middle 80% of its filled states, over all its element's atoms, and its marks are the means around their 10% and 90% points. Its count includes its share of the bonds, so a formally empty shell has one too.", "Energies are from the Fermi level, and states are counted down to −12 eV, or −17 for Tb 5d, As 4s and As 4p. A shell may have gaps between its marks, so its centre is a mean and needn't be a level. Weight in a distant band can pull a mark far out, and the centre too.", "Densities of states are of both spins, and are converged to about 5%, except beside narrow peaks and in dips. Those at the Fermi level are averaged over about 0.1 eV, so beside a steep edge they take in its tail.", "The rest of the states lies in shells that aren't named, such as most elements' outer s, or in no orbital, as between the atoms. Most metals' empty p shells aren't projected on, so their neighbours' counts and shares take in part of that weight.", "The d shell of Tb is wide enough to take in part of the neighbours' states, so its weight in the filled states and at the Fermi level can be too high.", "The remaining notes are on the crystal's structure and ground state.", "Tb is calculated as trivalent, with its 4f electrons held in the core, so their moment and levels are left out. Its PAW file is pslibrary's, regenerated with an added f projector that was set by agreement with VASP."], "structure": {"cell": {"a": 7.218, "c": 3.733}, "sites": [["Tb", "2a", 0, 0, 0], ["Ni", "8i", 0.1534, 0.5875, 0], ["As", "4f", 0.2814, 0.2814, 0]], "relaxed_in": "r²SCAN", "starting_structure": "a calculated one from the Materials Project"}, "values": {"filled_shells": {"Tb 5d": {"electrons_per_atom": 2.5, "centre_eV": null, "lower_mark_eV": null, "upper_mark_eV": -0.6}, "Ni 3d": {"electrons_per_atom": 8.9, "centre_eV": -1.95, "lower_mark_eV": -3.8, "upper_mark_eV": -0.7}, "As 4s": {"electrons_per_atom": 1.5, "centre_eV": -12.46, "lower_mark_eV": -13.1, "upper_mark_eV": -8.6}, "As 4p": {"electrons_per_atom": 3.8, "centre_eV": -4.74, "lower_mark_eV": -6.7, "upper_mark_eV": -1.6}}, "states_at_the_fermi_level_per_eV_per_atom": 0.73, "mean_states_per_eV_per_atom_in_ranges_from_the_fermi_level": {"−1.5 to 0 eV": 1.34, "−0.3 to 0 eV": 0.69, "0 to 0.3 eV": 0.75, "0 to 1.5 eV": 0.41}, "shares_at_the_fermi_level_percent": {"Ni 3d": 70, "As 4p": 14, "Tb 5d": 10, "As 4s": 1, "the rest": 4}, "states_at_the_fermi_level_per_eV_per_atom_of_its_element": {"Tb 5d": 0.52, "Ni 3d": 0.9, "As 4s": 0.022, "As 4p": 0.37}}, "ground_state": {"method": "r²SCAN", "program": "our DFT code", "energy_above_hull_meV_per_atom": 9, "magnetic_order_without_4f_moments": "none"}, "notes_on_the_results": {"notes": ["Part of Tb 5d lies far down, among the s bands, which pull its lower mark down to −9.9 eV, and can pull its centre too, which comes out at −3.43 eV, so neither is given as a value.", "Within 1.5 eV of the Fermi level the density of states, per eV and atom and averaged over about 0.1 eV, is highest (2.06) at −1.20 eV. Within 1.5 eV of the Fermi level it is lowest (0.22) at +0.70 eV."]}, "run_times": {"this_property": ["Our DFT code, r²SCAN single point with density of states (14 atoms, 250 k-points, 1,458-point k-mesh for the density of states): 33 s on 16 vCPUs (AMD EPYC)."]}}